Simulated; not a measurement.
{"formula": "CaMgIn6", "space_group": "P4/mmm", "property": "orbital make-up of the electronic states", "method": {"name": "r²SCAN, with Löwdin's projections of the states", "program": "our DFT code", "known_error": "In our tests on 61 crystals, our DFT code and VASP agreed within 0.05 eV on a centre and 1 point on a share nine times in ten, but another choice of orbitals often changes a share by 10 to 60% of itself, and typically moves a centre by 0.1 eV, or by 0.3 for an early metal's d and 0.7 for a metal's p."}, "notes": ["Our DFT code projects the states on free atoms' orbitals, made orthogonal by Löwdin's method, and our own script averages over energy, so counts and shares are approximate.", "A shell's centre is the mean energy of the middle 80% of its filled states, over all its element's atoms, and its marks are the means around their 10% and 90% points. Its count includes its share of the bonds, so a formally empty shell has one too.", "Energies are from the Fermi level, and states are counted down to −17 eV. A shell may have gaps between its marks, so its centre is a mean and needn't be a level. Weight in a distant band can pull a mark far out, and the centre too.", "Densities of states are of both spins, and are converged to about 5%, except beside narrow peaks and in dips. Those at the Fermi level are averaged over about 0.1 eV, so beside a steep edge they take in its tail.", "The rest of the states lies in shells that aren't named, such as most elements' outer s, or in no orbital, as between the atoms. Most metals' empty p shells aren't projected on, so their neighbours' counts and shares take in part of that weight.", "The empty d shell of Ca is projected on for the shares, and not for the counts.", "The d shell of Ca is wide enough to take in part of the neighbours' states, so its weight at the Fermi level can be too high.", "These states are calculated without spin–orbit coupling, which would split In 5p."], "structure": {"cell": {"a": 6.645, "c": 4.544}, "sites": [["Ca", "1a", 0, 0, 0], ["Mg", "1c", 0.5, 0.5, 0], ["In", "2f", 0, 0.5, 0], ["In", "4k", 0.2578, 0.2578, 0.5]], "relaxed_in": "r²SCAN", "starting_structure": "a calculated one from the Alexandria database"}, "values": {"filled_shells": {"In 5s": {"electrons_per_atom": 1.3, "centre_eV": -5.01, "lower_mark_eV": -8.4, "upper_mark_eV": -1.2}, "In 5p": {"electrons_per_atom": 2.1, "centre_eV": -3.08, "lower_mark_eV": -7.2, "upper_mark_eV": -0.6}}, "states_at_the_fermi_level_per_eV_per_atom": 0.45, "mean_states_per_eV_per_atom_in_ranges_from_the_fermi_level": {"−1.5 to 0 eV": 0.43, "−0.3 to 0 eV": 0.41, "0 to 0.3 eV": 0.47, "0 to 1.5 eV": 0.46}, "shares_at_the_fermi_level_percent": {"In 5p": 59, "In 5s": 19, "Ca 3d": 13, "the rest": 9}, "states_at_the_fermi_level_per_eV_per_atom_of_its_element": {"Ca 3d": 0.46, "In 5s": 0.11, "In 5p": 0.36}}, "ground_state": {"method": "r²SCAN", "program": "our DFT code", "energy_above_hull_meV_per_atom": 33, "magnetic_order": "none"}, "notes_on_the_results": {"notes": ["Within 1.5 eV of the Fermi level the density of states, per eV and atom and averaged over about 0.1 eV, is highest (0.54) at +0.35 eV. Within 1.5 eV of the Fermi level it is lowest (0.35) at +0.75 eV.", "The remaining notes are on the crystal's structure and ground state.", "The crystal's relaxation began in space group Cmmm with 8 atoms in the primitive cell, and ended within 0.03 Å of the higher symmetry of space group P4/mmm."]}, "run_times": {"this_property": ["Our DFT code, r²SCAN single point with density of states, 2 runs (8 atoms, 288 k-points, 1,500-point k-mesh for the density of states): 20 to 21 s each on 16 vCPUs (AMD EPYC).", "Of these, the runs added for the analysis of the shells (methods run: r²SCAN) used 5.6 vCPU-minutes.", "Of these, the runs added for the analysis of the Fermi level (methods run: r²SCAN) used 5.3 vCPU-minutes.", "A calculation may also rest on runs that weren't added for it."]}}